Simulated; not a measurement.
{"property": "capture of carriers at a defect's level", "host": "α-quartz SiO₂", "formula": "SiO2", "space_group": "P3_221", "defect": "C on a site of Si next to an interstitial K", "symbol": "C_Si–K_i", "level": "(0/-1)", "series": ["Capture at the levels of C_Si–K_i in α-quartz SiO₂", "Capture at the (0/-1) level of C_Si in α-quartz SiO₂, alone and with a neighbouring defect", "Capture at the (0/-1) level of K_i in α-quartz SiO₂, alone and with a neighbouring defect"], "method": "Every value is calculated by DFT, and not measured, in our plane-wave PAW DFT code. Each is under its method's name: the screened hybrid HSE06; DD-r²SCAN, which is r²SCAN with a share of 1/ε∞ = 0.417 of unscreened exact exchange; the middle-range hybrid HISS; or plain r²SCAN, whose gap is too narrow. The cell has 144 sites, on r²SCAN's lattice, with one mean-value k-point and smooth cutoffs centred on 510 eV (HSE06 and HISS) and 540 eV (DD-r²SCAN and r²SCAN). Each charge's start came from a search of many sites, shapes and spins in r²SCAN and HSE06, on an earlier build. HSE06 relaxed those starts. To find two states that a downhill path joins, one charge's structure is then given the other charge and relaxed. Each method relaxed both states at those spins, and followed each along the line through the minima, with closed shells kept unpolarised. Lower electronic states were searched for at both minima's structures, and not at the other points. The points take a looser SCF tolerance than the default, which moved a test's energy by under 0.2 meV. Where the carrier leaves its orbital on the defect, the difference of the two curves is extended as a straight line. Levels have Kumagai and Oba's correction (Phys. Rev. B 89, 195205), and count from that method's own band edges. The ions beyond the cell are added, as a second vibration that a point charge displaces, to the relaxation energies, Huang–Rhys factors, light, barriers and cross-sections. Cross-sections follow Alkauskas, Yan and Van de Walle (Phys. Rev. B 90, 075202), on each method's anharmonic curves. All take HSE06's electron–phonon coupling with the bands within 26 meV of the edge, uncorrected for the cell's charge, and a point charge's Sommerfeld factor at HSE06's harmonic mean mass. That analysis is by our own code. There is no spin–orbit coupling, dispersion term, vibrational entropy or narrowing of the gap by vibrations.", "lab_check": {"result": "This kind missed most of the marks that were set before it was compared with measurements. Only its levels passed. The figures are HSE06's, mostly for Si, Ge and GaN, and no gate oxide or silicon nitride was checked.", "levels": "Passed in HSE06 and DD-r²SCAN, and missed in the other two. 55 of 57 were found, and missed by 0.13 eV on average (10% of the gap), and by up to 0.67. DD-r²SCAN's missed by 0.13, HISS's by 0.18 and r²SCAN's by 0.28. Differences within a host missed by 0.14 eV, which is 90% of their mean size, though those over 0.2 eV had the right sign in 93% of pairs. The only three in oxides (Ga₂O₃ and ZnO) were all about 0.4 eV too shallow (34 to 71% of their depth). HSE06's gaps of GaN and AlN are 8% too narrow, and the other hybrids' 5 to 16% too wide. Oxides' gaps may be further off.", "relaxation_energies": "Missed. 20 were too large by 0.17 eV on average (53% of the measured mean), as an offset and not a factor, and the other hybrids' were larger still. In GaN about 0.07 eV of that comes from how the measured ones are defined. Changes within a host were good to 28%, and those over 0.1 eV had the right sign in 96% of pairs. Ten phonon energies were 37% too low, largely as they leave out the ions beyond the cell.", "light": "Missed. All 16 energies were too low, by 0.45 eV on average (17%; DD-r²SCAN's missed by 12% and HISS's by 11%) and by up to 1.3 in ZnO, though changes over 0.2 eV within a host all had the right sign. Ten widths in GaN were within 11% on average, but their order was unreliable.", "cross_sections": "Missed badly. 30 of 44 got a value. The 16 that release under three times their relaxation energy were off by a median factor of 10, and by up to 10⁵. The other 14 were off by a median factor of about 6,000, and by up to 10¹⁰ or more, nearly all too low, as were all 7 at attractive centres.", "barriers": "Missed. The cross-sections' own had a value for only 11, which missed by 0.02 eV on average, or as much as their size. Of the 16 classical barriers on the curves, 8 were under 0.1 eV, and the rest were 0.12 to 2.3 eV. So a high barrier or a small cross-section here doesn't show that the real capture is slow."}, "known_error": "A random sample, of 69 levels of 25 defects, was repeated in HSE06 in a cell about twice as large, at one k-point. In gaps over 2 eV the levels moved by 0.3% of the gap on average, the relaxation energies by 1.5% of their mean and the barriers by 5% of theirs. In narrower gaps those were 1.3%, 7% and 27%, the last mostly in a few cases. Cross-sections typically moved under twofold, but at worst by over 10⁵ (in Ge). By the later, fuller set of those repeats, about one in nine distances between the minima, and one in seven Huang–Rhys factors, moved by 10% or more. Searching 26 crossings in all coordinates changed their barriers by about 20% of their mean, and lowered 5 by over 0.1 eV. In a small cell, VASP's HSE06 repeated 172 sums of the two relaxation energies to 0.3% of their mean in the wider gaps, and to 0.5% in the narrower. In one more it ended in another electronic state, and was 55% higher. A barrier that rests on an extended curve is rough. Searching 61 defects again, with three times the random moves, found a lower state at 7 of their 183 stable charges (4%).", "definitions": "Q is the mass-weighted distance along the straight line from the higher charge's minimum (x = 0) to the lower's (x = 1). A charge's relaxation energy is its energy at the other's structure above its own minimum. Its phonon energy is from the cell's curvature along Q about that minimum, and its Huang–Rhys factor counts the phonons in its relaxation. A barrier on the curves is the least classical energy at which the two states meet, with the carrier at its band's edge. Tunnelling or a crossing off the line can make a real activation energy far lower, and a repulsive centre's field adds to it. Marcus's is (released − λ)²/4λ, for the mean relaxation energy λ, where the two are within twofold. A capture is inverted if it releases more than the final charge's relaxation energy. Light's energies are vertical ones, between the level and that band's edge. They're given where they lie in the gap and both charges keep the carrier on the defect, and don't show that it glows. A width is at half height, for a Gaussian. It takes one vibration along the line for all those in the cell, and so is narrower than they would give wherever soft and stiff ones both take part. A cross-section is for direct capture by many phonons alone, into one final structure, and is the coefficient over √(3kT/m), with the density-of-states mass. It leaves out capture through excited or hydrogen-like states, other vibrations, Auger capture and light, so a real one can be far larger. The carrier is taken to be in its band, though many oxides trap holes by themselves. A host's atom between the sites, with an empty site beside it, has sometimes just swung aside by about 1 Å, with its bonds whole. A small v is a vacancy.", "notes_with_values_in_HSE06_unless_they_name_another_method": ["Some of these results are doubtful; see the notes after them."], "band_gap_eV": {"HSE06": 7.82, "DD-r²SCAN": 10.58, "HISS": 8.97, "r²SCAN": 6.61}, "level_above_valence_band_eV": {"HSE06": 5.84, "DD-r²SCAN": 7.87, "HISS": 6.75, "r²SCAN": 4.94}, "distance_between_the_minima_u½Å": {"HSE06": 9.16, "DD-r²SCAN": 9.38, "HISS": 9.32, "r²SCAN": 9.46}, "longest_move_of_an_atom_Å": {"HSE06": 0.98, "DD-r²SCAN": 1.0, "HISS": 1.0, "r²SCAN": 0.98}, "part_of_each_relaxation_energy_from_ions_beyond_the_cell_eV": 0.33, "states": [{"charge": 0, "net_spin_μB": 1, "structure_in_HSE06": "One K lies between the sites, with 7 O at 2.34 to 2.80 Å and 1 C at 3.04 Å. One C lies between the sites, with 3 O at 1.31 to 1.38 Å and 1 K at 3.04 Å. A 4-fold site of Si is empty, 1.93 Å from the K and 1.23 Å from the C. Those two atoms are 3.04 Å apart.", "relaxation_energy_eV": {"HSE06": 2.08, "DD-r²SCAN": 2.3, "HISS": 2.24, "r²SCAN": 2.12}, "phonon_energy_meV": {"HSE06": 21, "DD-r²SCAN": 22, "HISS": 22, "r²SCAN": 21}, "Huang_Rhys_factor": {"HSE06": 84.0, "DD-r²SCAN": 93.0, "HISS": 91.0, "r²SCAN": 87.0}}, {"charge": -1, "net_spin_μB": 0, "structure_in_HSE06": "One O lies between the sites, with 2 Si at 1.61 to 1.75 Å. One O lies between the sites, with 2 Si at 1.61 to 1.83 Å and 1 K at 2.48 Å. One K lies between the sites, with 8 O at 2.41 to 2.91 Å, 1 C at 2.99 Å and 1 Si at 3.02 Å. One C lies between the sites, with 3 O at 1.42 to 1.49 Å and 1 K at 2.99 Å. A 4-fold site of Si is empty, 5.05 Å from the O, 2.99 Å from the O and 1.70 Å from the K. A 2-fold site of O is empty, 1.01 Å from the O, 1.28 Å from the O and 3.48 Å from the K. A 2-fold site of O is empty, 3.53 Å from the O, 1.58 Å from the O and 1.12 Å from the K. Of the host's other atoms, these have drawn together: Si–Si from 3.06 to 2.51 Å.", "relaxation_energy_eV": {"HSE06": 2.25, "DD-r²SCAN": 2.32, "HISS": 2.31, "r²SCAN": 2.1}, "phonon_energy_meV": {"HSE06": 36, "DD-r²SCAN": 36, "HISS": 36, "r²SCAN": 34}, "Huang_Rhys_factor": {"HSE06": 56.0, "DD-r²SCAN": 57.0, "HISS": 57.0, "r²SCAN": 54.0}}], "electron_capture": {"reaction": "C_Si–K_i(0) + e⁻ → C_Si–K_i(-1)", "centre": "neutral", "energy_released_eV": {"HSE06": 1.99, "DD-r²SCAN": 2.71, "HISS": 2.23, "r²SCAN": 1.66}, "barrier_on_the_curves_eV": {"HSE06": 0.03, "DD-r²SCAN": 0.05, "HISS": 0.0, "r²SCAN": 0.08}, "Marcus's_barrier_eV": {"HSE06": 0.0, "DD-r²SCAN": 0.02, "HISS": 0.0, "r²SCAN": 0.02}, "emitted_light_eV": {"DD-r²SCAN": 0.39}, "absorbed_light_that_frees_the_carrier_eV": {"HSE06": 4.07, "DD-r²SCAN": 5.01, "HISS": 4.46, "r²SCAN": 3.78}, "doubts_on_the_cross_section": "With the coupling at C_Si–K_i(0) instead, HSE06 gives 3.4e-15 cm². A value over 8.7e-14 cm² passes what s-wave scattering allows at 300 K, so it only shows that the capture is very fast.", "direct_multiphonon_cross_section_at_300_K_cm²": {"HSE06": 6.2e-14, "DD-r²SCAN": 2.8e-14, "HISS": 9.9e-14, "r²SCAN": 1.7e-14}, "its_range_among_the_hybrids_in_decades": 0.5, "in_HSE06": {"coupling_eV_per_u½Å": 0.026, "coupling_taken_at": "C_Si–K_i(-1)", "Sommerfeld_factor_at_300_K": 1.0, "coefficient_at_300_K_cm³_per_s": 1e-06, "cross_section_cm²": {"150 K": 9.1e-14, "450 K": 4.9e-14}, "its_activation_energy_near_300_K_eV": -0.02}}, "hole_capture": {"reaction": "C_Si–K_i(-1) + h⁺ → C_Si–K_i(0)", "centre": "attractive", "energy_released_eV": {"HSE06": 5.84, "DD-r²SCAN": 7.87, "HISS": 6.75, "r²SCAN": 4.94}, "barrier_on_the_curves_eV": {"HSE06": "over 2.5", "DD-r²SCAN": "over 2.5", "HISS": "over 2.5", "r²SCAN": "over 2.5"}, "Marcus's_barrier_eV": {"HSE06": 1.55, "DD-r²SCAN": "over 2.5", "HISS": 2.2, "r²SCAN": 0.95}, "emitted_light_eV": {"HSE06": 3.76, "DD-r²SCAN": 5.57, "HISS": 4.51, "r²SCAN": 2.82}, "its_width_at_0_K_eV": {"HSE06": 0.54, "DD-r²SCAN": 0.54, "HISS": 0.54, "r²SCAN": 0.54}, "absorbed_light_that_frees_the_carrier_eV": {"DD-r²SCAN": 10.19}, "doubts_on_the_cross_section": "An attractive centre often captures much faster through its hydrogen-like states.", "direct_multiphonon_cross_section_at_300_K_cm²": {"HSE06": "under 1e-24", "DD-r²SCAN": "under 1e-24", "HISS": "under 1e-24", "r²SCAN": "under 1e-24"}, "in_HSE06": {"coupling_eV_per_u½Å": 0.0087, "coupling_taken_at": "C_Si–K_i(0)", "Sommerfeld_factor_at_300_K": 63.0}}, "agreement_between_methods": {"the_level_lies": {"in the gap's upper half": "HSE06, DD-r²SCAN, HISS and r²SCAN"}, "the_lower_barrier_on_the_curves_is": {"the electron's": "HSE06, DD-r²SCAN, HISS and r²SCAN"}, "the_electron's_capture_is": {"not inverted": "HSE06, HISS and r²SCAN", "inverted": "DD-r²SCAN"}, "the_hole's_capture_is": {"inverted": "HSE06, DD-r²SCAN, HISS and r²SCAN"}, "range_of_λ_among_the_hybrids_as_percent_of_its_mean": 6}, "atoms_in_HSE06": {"orbital_that_takes_the_carrier": "By Löwdin's projections at x = 0.44 and one k-point, which can make like atoms differ, it has 64% on C1 (mostly p), 8% on O1 (mostly p), 7% on O3 (mostly p), 7% on O2 (mostly p) and 6% on K1 (mostly s), and 0% on the half of the atoms that is furthest from the defect.", "bonds_and_near_distances_that_change_most_Å_from_0_to_-1": ["O4–Si2 3.118 → 1.832", "O1–K1 3.733 → 2.855", "Si1–Si2 2.880 → 2.505", "O5–K1 2.618 → 2.768", "O6–K1 2.762 → 2.910", "O4–K1 2.342 → 2.481"], "columns": "atom | place at x = 0, in Å from the defect's middle | move to x = 1, in Å | moments at x = 0 and 1, in μB | Bader charges likewise", "nearest_atoms": ["K1 | -1.53 0.14 0.60 | 0.27 0.29 0.02 | 0.01 0.00 | 0.85 0.87", "C1 | 1.23 -0.37 -0.56 | 0.02 -0.15 -0.14 | 0.55 0.00 | 1.80 1.06", "O1 | 1.80 0.73 -1.00 | -0.73 0.13 0.01 | 0.12 0.00 | -1.46 -1.48", "O2 | 0.03 -0.66 -1.16 | -0.16 -0.38 0.23 | 0.10 0.00 | -1.43 -1.45", "O3 | 1.19 -0.47 0.81 | 0.07 -0.01 -0.02 | 0.11 0.00 | -1.41 -1.43", "O4 | -0.36 2.15 0.29 | -0.66 0.73 0.04 | 0.00 0.00 | -1.60 -1.64", "O5 | -1.95 -1.62 2.49 | 0.13 0.08 -0.01 | 0.00 0.00 | -1.68 -1.68", "O6 | -3.70 0.96 -0.90 | 0.07 -0.01 -0.08 | 0.00 0.00 | -1.68 -1.68", "Si1 | -0.62 2.85 1.64 | -0.16 0.28 0.26 | 0.00 0.00 | 3.31 3.31", "O7 | -1.35 4.30 1.38 | -0.13 0.28 0.41 | 0.00 0.00 | -1.68 -1.66", "Si2 | -2.17 4.68 0.04 | 0.17 -0.26 0.09 | 0.00 0.00 | 3.34 3.33"]}, "curves_in_HSE06": {"columns": "x | Q in u½Å | the cell's energy in eV above its own minimum, of C_Si–K_i(0) | of C_Si–K_i(-1). Brackets mark a point that the curve leaves out, as one charge's electrons are changing their state there or before it, and a dash one that wasn't obtained.", "points": ["-0.60 | -5.48 | 2.624 | 5.420", "-0.46 | -4.22 | 1.428 | 4.086", "-0.32 | -2.95 | 0.634 | 3.127", "-0.19 | -1.75 | 0.201 | 2.499", "0.00 | 0.00 | 0.000 | 1.922", "0.11 | 1.02 | 0.050 | 1.693", "0.22 | 2.04 | 0.178 | 1.494", "0.33 | 3.05 | 0.351 | 1.298", "0.44 | 4.07 | 0.545 | 1.086", "0.56 | 5.09 | 0.743 | 0.849", "0.67 | 6.11 | 0.938 | 0.590", "0.78 | 7.12 | 1.141 | 0.327", "0.89 | 8.14 | 1.385 | 0.103", "1.00 | 9.16 | 1.746 | 0.000", "1.14 | 10.42 | 2.591 | 0.282", "1.19 | 10.93 | 3.165 | 0.637", "1.27 | 11.60 | 4.273 | 1.463", "1.33 | 12.18 | 5.728 | 2.680"]}, "host_crystal": {"primitive_cell_Å": ["4.9192 0.0000 0.0000", "-2.4596 4.2602 0.0000", "0.0000 0.0000 5.4160"], "supercell_matrix": [[-2, 1, 0], [-2, -3, 0], [2, 1, 2]], "nearest_image_Å": 13, "means_over_directions_in_r²SCAN": {"optical_permittivity": 2.4, "static_permittivity": 4.5, "mean_longitudinal_optical_phonon_meV": 124}, "masses_of_one_band_and_valley_in_HSE06": {"electron": {"density_of_states": 0.49, "harmonic_mean": 0.49}, "hole": {"density_of_states": 4.2, "harmonic_mean": 3.0}}}, "notes_on_the_results": {"notes_with_values_in_HSE06_unless_they_name_another_method": ["In C_Si–K_i(0), C has left its site.", "In C_Si–K_i(-1), C has left its site.", "In HSE06, DD-r²SCAN, HISS and r²SCAN an atom moves by over 0.6 Å, so one straight vibration describes the change only roughly.", "In r²SCAN the bound on the hole's barrier holds only on this straight line. Two parabolas with the mean relaxation energy would cross at under half that height, so a bent path may be far lower.", "A level that involves a strongly relaxed state can depend on the cell. "]}, "run_times": ["HSE06 relaxation and search for lower electronic states in our DFT code, 3 runs (145 atoms): 20 to 25 s each on one H100.", "HSE06 in our DFT code: both charges' relaxations, the points of both curves, and the searches for lower electronic states (145 atoms): 155 s on one H100.", "HSE06 relaxation of the perfect supercell, and band edges in the primitive cell, in our DFT code (144 atoms): 15 s on one H200.", "HSE06 electron–phonon couplings with the band edges in our DFT code (145 atoms): 120 s on one H100.", "DD-r²SCAN in our DFT code: both charges' relaxations, the points of both curves, and the searches for lower electronic states (145 atoms): 232 s on one H100.", "DD-r²SCAN relaxation of the perfect supercell, and band edges in the primitive cell, in our DFT code (144 atoms): 14 s on one H200.", "HISS in our DFT code: both charges' relaxations, the points of both curves, and the searches for lower electronic states (145 atoms): 212 s on one H100.", "HISS relaxation of the perfect supercell, and band edges in the primitive cell, in our DFT code (144 atoms): 24 s on one H200.", "r²SCAN in our DFT code: both charges' relaxations, the points of both curves, and the searches for lower electronic states (145 atoms): 692 s on 32 vCPUs (Intel Xeon 6975P-C).", "r²SCAN relaxation of the perfect supercell, and band edges in the primitive cell, in our DFT code (144 atoms): 10 s on 32 vCPUs (AMD EPYC)."]}